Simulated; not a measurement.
{"formula": "Y2AuAl8", "space_group": "P4/mmm", "property": "optical response and colour of a metal", "method": {"name": "r²SCAN", "program": "dft", "known_error": "In our tests on 21 metals, its reflectance near 633 nm missed the measured one by 4 percentage points in the median, but by 19 to 28 in copper, TiN and AuAl₂, and in an earlier test by 38 in VN."}, "notes": ["The spectrum is that of independent particles, without local fields or spin–orbit coupling. The free electrons' damping isn't calculated, but taken as 0.1 eV. The transitions between bands are smeared by 0.1 eV, and their lifetimes, which would smooth peaks and dips, are left out.", "A reflectance is a flat surface's at normal incidence, and the colour is that of its mirror reflection in daylight. They and ε are means over polarisations. The film is free-standing and has that mean ε, and the sunlight is AM1.5G. The sphere is far smaller than the wavelength, and a value for a range is a mean over photon energy. The dip is the lowest clear local minimum from 390 to 750 nm, and its place is only rough.", "The lowest plasmon is taken as the first energy at which ε₁ rises through zero with an ε₂ under 2, or under 5 if that zero is sharp. The strongest peak of energy loss can lie far higher. Over 8 eV ε₁ often grazes zero, so the plasmon can be many eV wide, and another zero could have counted. Its energy hasn't been tested against measurement."], "values": {"unscreened_plasma_energy_of_free_electrons_eV": 4.69, "least_unscreened_plasma_energy_over_polarisations_eV": 3.21, "polarisation_of_plasmon_and_onset": "across c", "lowest_plasmon_eV": 14.94, "interband_onset_eV": null, "reflectance_percent": {"450 nm": 62, "550 nm": 57, "633 nm": 53, "650 nm": 53}, "permittivity_at_633_nm": {"ε1": 5.0, "ε2": 23}, "dip_in_reflectance": {"wavelength_nm": 620, "reflectance_percent": 53}, "interband_ε2": {"0.5 eV": 44, "0.75 eV": 38, "1 eV": 26, "1.25 eV": 25, "1.5 eV": 24, "2 eV": 23, "3 eV": 22, "5 eV": 7.3}, "colour_CIELAB": {"L*": 80, "a*": -1, "b*": -5, "C*": 5}, "sunlight_absorbed_by_an_opaque_piece_percent": 40, "daylight_through_a_10_nm_film_percent": 16, "width_of_hyperbolic_range_eV": 0.0, "absorption_of_a_small_sphere_in_water_um2_per_um3": {"400 to 700 nm": 10, "700 to 1350 nm": 5.3}, "mean_interband_ε2_from_800_to_2500_nm": 30}, "structure": {"cell": {"a": 4.31, "c": 11.207}, "sites": [["Y", "2g", 0, 0, 0.3149], ["Au", "1a", 0, 0, 0], ["Al", "2e", 0, 0.5, 0.5], ["Al", "2h", 0.5, 0.5, 0.3054], ["Al", "4i", 0, 0.5, 0.1302]], "relaxed_in": "r²SCAN", "starting_structure": "a calculated one from the Alexandria database"}, "ground_state": {"method": "r²SCAN", "program": "dft", "energy_above_hull_meV_per_atom": 78, "magnetic_order": "none"}, "notes_on_the_results": {"notes": ["The free electrons' plasma energy is 4.69 eV (5.3 across c and 3.2 along c). The plasmon is given for light polarised across c, where the crystal conducts best. That polarisation's ε₁ first rises through zero at 1.41 eV, but with an ε₂ of 21 that is too damped to count as a plasmon. The lowest zero that is sharp, or has little loss, is the plasmon at 14.94 eV.", "For light polarised across c, the ε₂ of the transitions between bands is already over 1 at 0.3 eV, the lowest energy that is looked at, so no onset is given. A clear window, in which it stays under 1 just above the plasmon, is looked for only where the plasmon lies under 5 eV.", "The absorption of a small sphere of it in water has no strong, clear peak between 0.5 and 5 eV, but rises to 60 μm² per μm³ by 5 eV. The sphere's plasmon needs ε₁ near −3.5 and a small ε₂.", "From 0.54 eV to 1.41 eV, ε₁ is negative for one polarisation and positive for another, and that is the widest of several such stretches. But to count as hyperbolic it has to be larger in size than ε₂ in both, and no such range is 0.05 eV wide. Within that stretch it comes nearest at 1.04 eV, where ε is −13 + 22i across c and 9.4 + 38i along c."]}, "run_times": {"this_property": ["r²SCAN single point with independent-particle optics (11 atoms, 294 k-points, 147-point k-mesh for the optics, 105 bands, k·p interpolation between the k-points): 62 s on 4 vCPUs (Intel Xeon)."]}}